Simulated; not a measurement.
{"property": "capture of carriers at a defect's level", "host": "β-Si₃N₄", "formula": "Si3N4", "space_group": "P6_3/m", "defect": "Si on a site of N next to Si on a site of N", "symbol": "Si_N–Si_N", "level": "(+2/+1)", "lies_on": "site 1 of N's 2 kinds (3 Si at a mean 1.73 Å in the crystal) and site 1 of N's 2 kinds (3 Si at a mean 1.73 Å in the crystal)", "series": ["Capture at the levels of Si_N–Si_N in β-Si₃N₄", "Capture at the (+2/+1) level of Si_N in β-Si₃N₄, alone and with a neighbouring defect"], "method": "Every value is calculated by DFT, and not measured, in our plane-wave PAW DFT code. Each is under its method's name: the screened hybrid HSE06; DD-r²SCAN, which is r²SCAN with a share of 1/ε∞ = 0.248 of unscreened exact exchange; the middle-range hybrid HISS; or plain r²SCAN, whose gap is too narrow. The cell has 168 sites, on r²SCAN's lattice, with one mean-value k-point and smooth cutoffs centred on 480 eV (HSE06 and HISS) and 510 eV (DD-r²SCAN and r²SCAN). Each charge's start came from a search of many sites, shapes and spins in r²SCAN and HSE06, on an earlier build. HSE06 relaxed those starts. To find two states that a downhill path joins, one charge's structure is then given the other charge and relaxed. Each method relaxed both states at those spins, and followed each along the line through the minima, with closed shells kept unpolarised. Lower electronic states were searched for at both minima's structures, and not at the other points. The points take a looser SCF tolerance than the default, which moved a test's energy by under 0.2 meV. Where the carrier leaves its orbital on the defect, the difference of the two curves is extended as a straight line. Levels have Kumagai and Oba's correction (Phys. Rev. B 89, 195205), and count from that method's own band edges. The ions beyond the cell are added, as a second vibration that a point charge displaces, to the relaxation energies, Huang–Rhys factors, light, barriers and cross-sections. Cross-sections follow Alkauskas, Yan and Van de Walle (Phys. Rev. B 90, 075202), on each method's anharmonic curves. All take HSE06's electron–phonon coupling with the bands within 26 meV of the edge, uncorrected for the cell's charge, and a point charge's Sommerfeld factor at HSE06's harmonic mean mass. That analysis is by our own code. There is no spin–orbit coupling, dispersion term, vibrational entropy or narrowing of the gap by vibrations.", "lab_check": {"result": "This kind missed most of the marks that were set before it was compared with measurements. Only its levels passed. The figures are HSE06's, mostly for Si, Ge and GaN, and no gate oxide or silicon nitride was checked.", "levels": "Passed in HSE06 and DD-r²SCAN, and missed in the other two. 55 of 57 were found, and missed by 0.13 eV on average (10% of the gap), and by up to 0.67. DD-r²SCAN's missed by 0.13, HISS's by 0.18 and r²SCAN's by 0.28. Differences within a host missed by 0.14 eV, which is 90% of their mean size, though those over 0.2 eV had the right sign in 93% of pairs. The only three in oxides (Ga₂O₃ and ZnO) were all about 0.4 eV too shallow (34 to 71% of their depth). HSE06's gaps of GaN and AlN are 8% too narrow, and the other hybrids' 5 to 16% too wide. Oxides' gaps may be further off.", "relaxation_energies": "Missed. 20 were too large by 0.17 eV on average (53% of the measured mean), as an offset and not a factor, and the other hybrids' were larger still. In GaN about 0.07 eV of that comes from how the measured ones are defined. Changes within a host were good to 28%, and those over 0.1 eV had the right sign in 96% of pairs. Ten phonon energies were 37% too low, largely as they leave out the ions beyond the cell.", "light": "Missed. All 16 energies were too low, by 0.45 eV on average (17%; DD-r²SCAN's missed by 12% and HISS's by 11%) and by up to 1.3 in ZnO, though changes over 0.2 eV within a host all had the right sign. Ten widths in GaN were within 11% on average, but their order was unreliable.", "cross_sections": "Missed badly. 30 of 44 got a value. The 16 that release under three times their relaxation energy were off by a median factor of 10, and by up to 10⁵. The other 14 were off by a median factor of about 6,000, and by up to 10¹⁰ or more, nearly all too low, as were all 7 at attractive centres.", "barriers": "Missed. The cross-sections' own had a value for only 11, which missed by 0.02 eV on average, or as much as their size. Of the 16 classical barriers on the curves, 8 were under 0.1 eV, and the rest were 0.12 to 2.3 eV. So a high barrier or a small cross-section here doesn't show that the real capture is slow."}, "known_error": "A random sample, of 69 levels of 25 defects, was repeated in HSE06 in a cell about twice as large, at one k-point. In gaps over 2 eV the levels moved by 0.3% of the gap on average, the relaxation energies by 1.5% of their mean and the barriers by 5% of theirs. In narrower gaps those were 1.3%, 7% and 27%, the last mostly in a few cases. Cross-sections typically moved under twofold, but at worst by over 10⁵ (in Ge). By the later, fuller set of those repeats, about one in nine distances between the minima, and one in seven Huang–Rhys factors, moved by 10% or more. Searching 26 crossings in all coordinates changed their barriers by about 20% of their mean, and lowered 5 by over 0.1 eV. In a small cell, VASP's HSE06 repeated 172 sums of the two relaxation energies to 0.3% of their mean in the wider gaps, and to 0.5% in the narrower. In one more it ended in another electronic state, and was 55% higher. A barrier that rests on an extended curve is rough. Searching 61 defects again, with three times the random moves, found a lower state at 7 of their 183 stable charges (4%).", "definitions": "Q is the mass-weighted distance along the straight line from the higher charge's minimum (x = 0) to the lower's (x = 1). A charge's relaxation energy is its energy at the other's structure above its own minimum. Its phonon energy is from the cell's curvature along Q about that minimum, and its Huang–Rhys factor counts the phonons in its relaxation. A barrier on the curves is the least classical energy at which the two states meet, with the carrier at its band's edge. Tunnelling or a crossing off the line can make a real activation energy far lower, and a repulsive centre's field adds to it. Marcus's is (released − λ)²/4λ, for the mean relaxation energy λ, where the two are within twofold. A capture is inverted if it releases more than the final charge's relaxation energy. Light's energies are vertical ones, between the level and that band's edge. They're given where they lie in the gap and both charges keep the carrier on the defect, and don't show that it glows. A width is at half height, for a Gaussian. It takes one vibration along the line for all those in the cell, and so is narrower than they would give wherever soft and stiff ones both take part. A cross-section is for direct capture by many phonons alone, into one final structure, and is the coefficient over √(3kT/m), with the density-of-states mass. It leaves out capture through excited or hydrogen-like states, other vibrations, Auger capture and light, so a real one can be far larger. The carrier is taken to be in its band, though many oxides trap holes by themselves. A host's atom between the sites, with an empty site beside it, has sometimes just swung aside by about 1 Å, with its bonds whole. A small v is a vacancy.", "notes_with_values_in_HSE06_unless_they_name_another_method": ["Some of these results are doubtful; see the notes after them."], "band_gap_eV": {"HSE06": 5.77, "DD-r²SCAN": 6.95, "HISS": 6.62, "r²SCAN": 4.99}, "level_above_valence_band_eV": {"HSE06": 1.55, "DD-r²SCAN": 1.99, "HISS": 2.07, "r²SCAN": 0.72}, "distance_between_the_minima_u½Å": {"HSE06": 6.1, "DD-r²SCAN": 6.03, "HISS": 6.02, "r²SCAN": 6.11}, "longest_move_of_an_atom_Å": {"HSE06": 0.77, "DD-r²SCAN": 0.75, "HISS": 0.75, "r²SCAN": 0.76}, "part_of_each_relaxation_energy_from_ions_beyond_the_cell_eV": 0.21, "states": [{"charge": 2, "net_spin_μB": 0, "structure_in_HSE06": "One Si lies 0.50 Å from a 3-fold site of N, with 1 N at 1.95 Å and 3 Si at 2.20 Å. One Si lies 0.50 Å from a 3-fold site of N, with 1 N at 1.95 Å and 3 Si at 2.20 Å. Those two atoms are 3.91 Å apart.", "relaxation_is_a_rough_one_from_an_extended_curve_in": "r²SCAN", "relaxation_energy_eV": {"HSE06": 1.99, "DD-r²SCAN": 2.1, "HISS": 2.3, "r²SCAN": 1.57}, "phonon_energy_meV": {"HSE06": 45, "DD-r²SCAN": 46, "HISS": 47, "r²SCAN": 44}, "Huang_Rhys_factor": {"HSE06": 41.0, "DD-r²SCAN": 43.0, "HISS": 46.0, "r²SCAN": 33.0}}, {"charge": 1, "net_spin_μB": 1, "structure_in_HSE06": "One Si lies on a 3-fold site of N, with 4 Si at 2.20 to 2.43 Å. One Si lies on a 3-fold site of N, with 4 Si at 2.20 to 2.43 Å. Those two atoms are 2.43 Å apart.", "relaxation_energy_eV": {"HSE06": 1.92, "DD-r²SCAN": 2.09, "HISS": 2.08, "r²SCAN": 2.04}, "phonon_energy_meV": {"HSE06": 41, "DD-r²SCAN": 42, "HISS": 43, "r²SCAN": 41}, "Huang_Rhys_factor": {"HSE06": 43.0, "DD-r²SCAN": 46.0, "HISS": 46.0, "r²SCAN": 47.0}}], "electron_capture": {"reaction": "Si_N–Si_N(+2) + e⁻ → Si_N–Si_N(+1)", "centre": "attractive", "energy_released_eV": {"HSE06": 4.22, "DD-r²SCAN": 4.96, "HISS": 4.55, "r²SCAN": 4.27}, "barrier_on_the_curves_eV": {"HSE06": "over 2.5", "DD-r²SCAN": "over 2.5", "HISS": "over 2.5", "r²SCAN": "over 2.5"}, "Marcus's_barrier_eV": {"HSE06": 0.65, "DD-r²SCAN": 0.98, "HISS": 0.64, "r²SCAN": 0.84}, "emitted_light_eV": {"HSE06": 2.3, "DD-r²SCAN": 2.87, "HISS": 2.47, "r²SCAN": 2.23}, "its_width_at_0_K_eV": {"HSE06": 0.47, "DD-r²SCAN": 0.48, "HISS": 0.48, "r²SCAN": 0.47}, "doubts_on_the_cross_section": "An attractive centre often captures much faster through its hydrogen-like states.", "direct_multiphonon_cross_section_at_300_K_cm²": {"HSE06": 3.4e-24, "DD-r²SCAN": "under 1e-24", "HISS": "under 1e-24", "r²SCAN": 1.6e-23}, "in_HSE06": {"coupling_eV_per_u½Å": 0.046, "coupling_taken_at": "Si_N–Si_N(+1)", "Sommerfeld_factor_at_300_K": 29.0, "coefficient_at_300_K_cm³_per_s": 4.8e-17, "cross_section_cm²": {"150 K": 3.8e-24, "450 K": 5.8e-24}, "its_activation_energy_near_300_K_eV": 0.02}}, "hole_capture": {"reaction": "Si_N–Si_N(+1) + h⁺ → Si_N–Si_N(+2)", "centre": "repulsive", "energy_released_eV": {"HSE06": 1.55, "DD-r²SCAN": 1.99, "HISS": 2.07, "r²SCAN": 0.72}, "barrier_on_the_curves_eV": {"DD-r²SCAN": 0.01, "HISS": 0.02}, "Marcus's_barrier_eV": {"HSE06": 0.02, "DD-r²SCAN": 0.0, "HISS": 0.0, "r²SCAN": 0.16}, "absorbed_light_that_frees_the_carrier_eV": {"HSE06": 3.47, "DD-r²SCAN": 4.08, "HISS": 4.15, "r²SCAN": 2.76}, "direct_multiphonon_cross_section_at_300_K_cm²": {"HSE06": 5e-19, "DD-r²SCAN": 9.1e-18, "HISS": 5.9e-18, "r²SCAN": 2.4e-24}, "its_range_among_the_hybrids_in_decades": 1.3, "in_HSE06": {"coupling_eV_per_u½Å": 0.022, "coupling_taken_at": "Si_N–Si_N(+2)", "Sommerfeld_factor_at_300_K": 0.00019, "coefficient_at_300_K_cm³_per_s": 5.8e-12, "cross_section_cm²": {"150 K": 1.2e-20, "450 K": 3e-18}, "its_activation_energy_near_300_K_eV": 0.12}}, "agreement_between_methods": {"the_level_lies": {"in the gap's lower half": "HSE06, DD-r²SCAN, HISS and r²SCAN"}, "the_lower_barrier_on_the_curves_is": {"the hole's": "HSE06, DD-r²SCAN, HISS and r²SCAN"}, "the_electron's_capture_is": {"inverted": "HSE06, DD-r²SCAN, HISS and r²SCAN"}, "the_hole's_capture_is": {"not inverted": "HSE06, DD-r²SCAN, HISS and r²SCAN"}, "range_of_λ_among_the_hybrids_as_percent_of_its_mean": 11}, "atoms_in_HSE06": {"orbital_that_takes_the_carrier": "By Löwdin's projections at x = 0.43 and one k-point, which can make like atoms differ, it has 30% on Si2 (mostly p), 27% on Si1 (mostly p), 8% on N2 (mostly p) and 8% on N1 (mostly p), and 2% on the half of the atoms that is furthest from the defect.", "bonds_and_near_distances_that_change_most_Å_from_+2_to_+1": ["Si1–Si2 3.910 → 2.426", "N2–Si2 1.951 → 2.945", "N1–Si1 1.946 → 2.858", "Si9–N2 1.882 → 1.776", "Si11–N2 1.882 → 1.776", "Si10–N2 1.881 → 1.776"], "columns": "atom | place at x = 0, in Å from the defect's middle | move to x = 1, in Å | moments at x = 0 and 1, in μB", "nearest_atoms": ["Si1 | 0.00 0.00 1.96 | 0.00 0.00 -0.71 | 0.00 0.27", "Si2 | 0.00 0.00 -1.96 | 0.00 0.00 0.77 | 0.00 0.28", "N1 | 0.00 0.00 3.90 | 0.00 0.00 0.20 | 0.00 0.06", "N2 | 0.00 0.00 -3.91 | 0.00 0.00 -0.22 | 0.00 0.05", "Si3 | -0.19 -2.14 1.46 | -0.02 -0.05 -0.04 | 0.00 0.03", "Si4 | -1.75 1.23 1.46 | -0.03 0.04 -0.03 | 0.00 0.03", "Si5 | 1.95 0.90 1.46 | 0.05 0.01 -0.04 | 0.00 0.03", "Si6 | -0.19 -2.14 -1.46 | -0.02 -0.04 0.04 | 0.00 0.03", "Si7 | 1.95 0.91 -1.47 | 0.04 0.00 0.04 | 0.00 0.02", "Si8 | -1.76 1.23 -1.47 | -0.02 0.04 0.04 | 0.00 0.03", "Si9 | -0.21 -1.83 -4.29 | 0.01 0.07 -0.01 | 0.00 0.01", "Si10 | -1.48 1.10 -4.29 | 0.06 -0.04 -0.01 | 0.00 0.01", "Si11 | 1.69 0.73 -4.29 | -0.07 -0.03 -0.01 | 0.00 0.01", "N3 | -1.00 -2.51 0.00 | 0.02 -0.23 0.00 | 0.00 0.00"]}, "curves_in_HSE06": {"columns": "x | Q in u½Å | the cell's energy in eV above its own minimum, of Si_N–Si_N(+2) | of Si_N–Si_N(+1). Brackets mark a point that the curve leaves out, as one charge's electrons are changing their state there or before it, and a dash one that wasn't obtained.", "points": ["-0.39 | -2.41 | 2.668 | 5.211", "-0.32 | -1.92 | 1.455 | 3.900", "-0.23 | -1.39 | 0.635 | 2.932", "-0.16 | -0.97 | 0.273 | 2.425", "0.00 | 0.00 | 0.000 | 1.719", "0.14 | 0.87 | 0.129 | 1.360", "0.29 | 1.74 | 0.406 | 1.092", "0.43 | 2.62 | 0.724 | 0.845", "0.57 | 3.49 | 1.027 | 0.590", "0.71 | 4.36 | 1.293 | 0.332", "0.86 | 5.23 | 1.528 | 0.107", "1.00 | 6.10 | 1.787 | 0.000", "1.18 | 7.18 | (2.295) | 0.307", "1.24 | 7.54 | – | 0.615", "1.39 | 8.50 | – | 2.182"]}, "host_crystal": {"primitive_cell_Å": ["0.0000 0.0000 -2.9061", "3.8027 -6.5865 0.0000", "-7.6055 0.0000 0.0000"], "supercell_matrix": [[0, 2, 1], [0, 1, -1], [-4, -1, 0]], "nearest_image_Å": 13.2, "means_over_directions_in_r²SCAN": {"optical_permittivity": 4.02, "static_permittivity": 7.75, "mean_longitudinal_optical_phonon_meV": 130}, "masses_of_one_band_and_valley_in_HSE06": {"electron": {"density_of_states": 0.71, "harmonic_mean": 0.47}, "hole": {"density_of_states": 1.0, "harmonic_mean": 0.96}}}, "notes_on_the_results": {"notes_with_values_in_HSE06_unless_they_name_another_method": ["At the other charge's structure Si_N–Si_N(+2) has a lower electronic state than the one whose values are given: by 0.09 eV in DD-r²SCAN (net spin 0 μB).", "Si_N–Si_N(+1) is never the lowest charge (a negative U), by at least 0.35 eV: +2 and 0 are equal at 1.20 eV from the valence band's edge.", "In the search for starts this pair at +2 lay above its separated parts at every Fermi level, so there it isn't bound, and would last only while they can't move.", "In HSE06, DD-r²SCAN, HISS and r²SCAN the bound on the electron's barrier holds only on this straight line. Two parabolas with the mean relaxation energy would cross at under half that height, so a bent path may be far lower.", "In HSE06, DD-r²SCAN, HISS and r²SCAN an atom moves by over 0.6 Å, so one straight vibration describes the change only roughly."]}, "run_times": ["HSE06 relaxation and search for lower electronic states in our DFT code, 3 runs (168 atoms): 19 to 25 s each on one H100.", "HSE06 in our DFT code: both charges' relaxations, the points of both curves, and the searches for lower electronic states (168 atoms): 182 s on one H100.", "HSE06 relaxation of the perfect supercell, and band edges in the primitive cell, in our DFT code (168 atoms): 27 s on one H200.", "HSE06 electron–phonon couplings with the band edges in our DFT code (168 atoms): 104 s on one H100.", "DD-r²SCAN in our DFT code: both charges' relaxations, the points of both curves, and the searches for lower electronic states (168 atoms): 249 s on one H100.", "DD-r²SCAN relaxation of the perfect supercell, and band edges in the primitive cell, in our DFT code (168 atoms): 17 s on one H200.", "HISS in our DFT code: both charges' relaxations, the points of both curves, and the searches for lower electronic states (168 atoms): 347 s on one H100.", "HISS relaxation of the perfect supercell, and band edges in the primitive cell, in our DFT code (168 atoms): 37 s on one H200.", "r²SCAN in our DFT code: both charges' relaxations, the points of both curves, and the searches for lower electronic states (168 atoms): 904 s on 32 vCPUs (AMD EPYC 9755).", "r²SCAN relaxation of the perfect supercell, and band edges in the primitive cell, in our DFT code (168 atoms): 12 s on 32 vCPUs (AMD EPYC)."]}